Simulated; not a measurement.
{"series": "Permittivity and gap: perovskite SrMO₃ with 1 Sc for M and 1 Nb for M in 8 formula units, in the lowest arrangement found, stress-free", "what_changes": "M", "about": "These values are gathered from the members' own records, and the series may have further members that aren't given here. A pair of members is compared in the methods that have both. The methods disagree on it if two put it in opposite orders, each by more than any stated margin, and it's otherwise too close to tell if one is within that margin. Signs are counted likewise. A percentage is null where the mean size is within the margin. Agreement between methods doesn't show that they're right.", "quantities": [{"quantity": "1000 over the mean static permittivity", "methods_and_checks": [{"for": ["Hf", "Zr"], "about": "DFT in VASP at 0 K, in small ordered cells, from structures that the learned potential PET-MAD proposed. Each functional has its own relaxations. A ferroelectric cell's permittivity is that of one frozen domain. So a dopant or strain that makes it more polar can lower it here, and yet raise it at room temperature, by bringing the Curie point nearer. No such permittivity has a check against measurements. Of the checks against measurements that bear on such cells, r²SCAN+rVV10 passed 2 and missed 1, as the members' records say. It missed the check of changes with doping and alloying. A doped cell is one arrangement in one shape of cell, either of which can decide the sign of a change."}, {"for": ["Ti"], "about": "DFT in VASP at 0 K, in small ordered cells, from structures that the learned potential PET-MAD proposed. Each functional has its own relaxations. A ferroelectric cell's permittivity is that of one frozen domain. So a dopant or strain that makes it more polar can lower it here, and yet raise it at room temperature, by bringing the Curie point nearer. No such permittivity has a check against measurements. Of the checks against measurements that bear on such cells, r²SCAN+rVV10 passed 2 and missed 3, as the members' records say. It missed the check of changes with doping and alloying. A doped cell is one arrangement in one shape of cell, either of which can decide the sign of a change. Undoped SrTiO₃ is slightly ferroelectric here in r²SCAN+rVV10 and PBEsol, but not in the LDA, so a change that undoes this can raise its permittivity. The real crystal isn't polar even when cold, because of its ions' quantum motion, which is left out here."}], "members": [{"member": "Hf", "note": "As the cell repeats, its added Nb and Sc atoms form endless rows of sites under 4 Å apart.", "r²SCAN+rVV10": 30.5, "PBEsol": 27.9, "LDA": 31.2}, {"member": "Ti", "note": "As the cell repeats, its added Nb and Sc atoms form endless rows of sites under 4 Å apart. By formal charges, its ions' shifts give a polarisation in µC/cm² of 11.4 in r²SCAN+rVV10, 13.6 in PBEsol and 7.6 in the LDA. Its own record lists a doubt.", "r²SCAN+rVV10": 5.4, "PBEsol": 6.2}, {"member": "Zr", "note": "As the cell repeats, its added Nb and Sc atoms form endless rows of sites under 4 Å apart. Its own record lists a doubt.", "r²SCAN+rVV10": 25.0, "PBEsol": 23.0, "LDA": 27.1}]}, {"quantity": "the permittivity between fields of ±1 MV/cm along the most polarisable axis", "methods_and_checks": [{"for": ["Hf", "Zr"], "about": "DFT in VASP at 0 K, in small ordered cells, from structures that the learned potential PET-MAD proposed. Each functional has its own relaxations. For such cells it has no check against measurements. A doped cell is one arrangement in one shape of cell, either of which can decide the sign of a change."}, {"for": ["Ti"], "about": "DFT in VASP at 0 K, in small ordered cells, from structures that the learned potential PET-MAD proposed. Each functional has its own relaxations. Of the checks against measurements that bear on such cells, r²SCAN+rVV10 passed none and missed 1, as the members' records say. A doped cell is one arrangement in one shape of cell, either of which can decide the sign of a change."}], "members": [{"member": "Hf", "note": "As the cell repeats, its added Nb and Sc atoms form endless rows of sites under 4 Å apart.", "r²SCAN+rVV10": 34.3, "PBEsol": 37.1, "LDA": 32.8}, {"member": "Ti", "note": "As the cell repeats, its added Nb and Sc atoms form endless rows of sites under 4 Å apart. The field switches it in r²SCAN+rVV10 and PBEsol. Its own record lists a doubt.", "r²SCAN+rVV10": 186.0, "PBEsol": 204.0, "LDA": 169.0}, {"member": "Zr", "note": "As the cell repeats, its added Nb and Sc atoms form endless rows of sites under 4 Å apart. Its own record lists a doubt.", "r²SCAN+rVV10": 40.6, "PBEsol": 44.3, "LDA": 36.4}], "agreement": {"margin": 5.1, "all methods": {"on_each_member's_sign": {"agree": 3, "disagree": 0}, "on_each_pair's_order": {"agree": 2, "disagree": 0, "too_close_to_tell": 1}}, "PBEsol against r²SCAN+rVV10": {"on_each_member's_sign": {"agree": 3, "disagree": 0}, "on_each_pair's_order": {"agree": 3, "disagree": 0}, "mean_difference": 8.17, "mean_absolute_difference_as_percent_of_the_mean_size": 9.4, "mean_absolute_difference_in_changes_between_members_as_percent_of_their_mean_size": 10.0}, "LDA against r²SCAN+rVV10": {"on_each_member's_sign": {"agree": 3, "disagree": 0}, "on_each_pair's_order": {"agree": 2, "disagree": 0, "too_close_to_tell": 1}, "mean_difference": -7.57, "mean_absolute_difference_as_percent_of_the_mean_size": 8.7, "mean_absolute_difference_in_changes_between_members_as_percent_of_their_mean_size": 10.2}}}, {"quantity": "the gap, in eV", "methods_and_checks": ["DFT in VASP at 0 K, in small ordered cells, from structures that the learned potential PET-MAD proposed. Each functional has its own relaxations, but for the hybrids and any G₀W₀, which are on the r²SCAN+rVV10 structures. Of the checks against measurements that bear on such cells, HSE06 passed 1 and missed none, as the members' records say. A doped cell is one arrangement in one shape of cell, either of which can decide the sign of a change."], "members": [{"member": "Hf", "note": "As the cell repeats, its added Nb and Sc atoms form endless rows of sites under 4 Å apart.", "r²SCAN+rVV10": 3.51, "PBEsol": 3.07, "LDA": 3.05, "HSE06": 4.6, "dielectric-dependent hybrid": 5.07}, {"member": "Ti", "note": "As the cell repeats, its added Nb and Sc atoms form endless rows of sites under 4 Å apart. Its own record lists a doubt.", "r²SCAN+rVV10": 2.24, "PBEsol": 1.91, "LDA": 1.79, "HSE06": 3.32, "dielectric-dependent hybrid": 3.37}, {"member": "Zr", "note": "As the cell repeats, its added Nb and Sc atoms form endless rows of sites under 4 Å apart. Its own record lists a doubt.", "r²SCAN+rVV10": 3.45, "PBEsol": 2.98, "LDA": 2.98, "HSE06": 4.52, "dielectric-dependent hybrid": 4.92}], "agreement": {"margin": 0.02, "all methods": {"on_each_member's_sign": {"agree": 3, "disagree": 0}, "on_each_pair's_order": {"agree": 3, "disagree": 0}}, "PBEsol against r²SCAN+rVV10": {"on_each_member's_sign": {"agree": 3, "disagree": 0}, "on_each_pair's_order": {"agree": 3, "disagree": 0}, "mean_difference": -0.413, "mean_absolute_difference_as_percent_of_the_mean_size": 13.5, "mean_absolute_difference_in_changes_between_members_as_percent_of_their_mean_size": 11.0}, "LDA against r²SCAN+rVV10": {"on_each_member's_sign": {"agree": 3, "disagree": 0}, "on_each_pair's_order": {"agree": 3, "disagree": 0}, "mean_difference": -0.46, "mean_absolute_difference_as_percent_of_the_mean_size": 15.0, "mean_absolute_difference_in_changes_between_members_as_percent_of_their_mean_size": 1.6}, "HSE06 against r²SCAN+rVV10": {"on_each_member's_sign": {"agree": 3, "disagree": 0}, "on_each_pair's_order": {"agree": 3, "disagree": 0}, "mean_difference": 1.08, "mean_absolute_difference_as_percent_of_the_mean_size": 35.2, "mean_absolute_difference_in_changes_between_members_as_percent_of_their_mean_size": 1.6}, "dielectric-dependent hybrid against r²SCAN+rVV10": {"on_each_member's_sign": {"agree": 3, "disagree": 0}, "on_each_pair's_order": {"agree": 3, "disagree": 0}, "mean_difference": 1.39, "mean_absolute_difference_as_percent_of_the_mean_size": 45.2, "mean_absolute_difference_in_changes_between_members_as_percent_of_their_mean_size": 33.9}}}]}